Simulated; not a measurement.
{"formula": "SrCd2Sb2", "space_group": "P-3m1", "property": "the band gap in LAK, TASK, mTASK or HLE17, semilocal stand-ins for a hybrid", "method": {"name": "a meta-GGA made for gaps, starting from the crystal as relaxed in r²SCAN+rVV10", "program": "VASP 6.6.1", "settings": {"functional": "LAK"}, "run_in": "LAK", "in_general": "Each meta-GGA is self-consistent on the ground state's structure and magnetic order, without spin–orbit coupling. Against measured gaps, our mean signed errors for s–p semiconductors and for insulators over 4.5 eV were: TASK +0.1 and −0.5 eV, mTASK +0.4 and +0.5, LAK −0.2 and −2.4, HLE17 −0.3 and −1.7, and r²SCAN −0.6 and −2.5. All were low for oxides with empty d shells, and TASK averaged −0.7 in oxides and fluorides. VASP gives the levels, and our own scripts find the band edges. Any check in GPAW calls Libxc through a wrapper of our own for LAK and HLE17, and makes some of its PAW files afresh."}, "structure": {"cell": {"a": 4.723, "c": 7.816}, "sites": [["Sr", "1a", 0, 0, 0], ["Cd", "2d", "1/3", "2/3", 0.3691], ["Sb", "2d", "1/3", "2/3", 0.7496]], "relaxed_in": "r²SCAN+rVV10", "starting_structure": "a measured one from the Crystallography Open Database"}, "values": {"band_gap_in_LAK_in_eV": 0.54, "excess_of_the_least_direct_gap_over_the_band_gap_in_LAK_in_eV": 0.02}, "notes_on_the_results": {"notes": ["Band gap in LAK, by VASP, on the structure that r²SCAN+rVV10 gave: 0.54 eV, indirect, from Γ to a point near k = (0, 0, 0.17). At their nearest, the two edges' k-points lie 0.14 Å⁻¹ apart. The least direct gap is 0.55 eV, at Γ. Here k is in the reciprocal axes of the conventional cell.", "Band gap in r²SCAN+rVV10 itself, by our DFT code in the ground state: 0.38 eV, indirect, from Γ to a point near k = (0, 0, 0.18)."]}, "run_times": {"this_calculation": ["VASP, LAK ground state and band-edge search (5 atoms, 144 k-points): 2.9 min on 16 vCPUs (AMD EPYC)."]}}